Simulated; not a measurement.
{"formula": "LaTaO4", "space_group": "C2/c", "property": "effective masses", "method": {"name": "r²SCAN without spin–orbit coupling or phonons, as the bare bands' conductivity masses, averaged over each edge's carriers at 300 K", "program": "The DFT code and BoltzTraP2 26.3.1", "known_error": "In our tests against HSE06 with spin–orbit coupling, r²SCAN's mean masses were 8% off for the electrons of 12 semiconductors and 13% off for the holes of nine, which were mostly too light."}, "notes": ["A carrier's mass is the harmonic mean over directions.", "The distance to the next band is the least at one k-point, among the states within 0.1 eV of the edge.", "Coordinates of k are in the reciprocal axes of the conventional cell.", "The remaining notes are on the crystal's structure and ground state.", "In a wide-gap oxide of Ti, V, Nb, Ta, Mo or W, the gap in r²SCAN is typically 0 to 15% below the measured edge of absorption, by our tests."], "structure": {"cell": {"a": 7.251, "b": 11.479, "c": 5.153, "beta": 129.34}, "sites": [["La", "4e", 0, 0.1328, 0.25], ["Ta", "4e", 0, 0.5969, 0.25], ["O", "8f", 0.1483, 0.2967, 0.6623], ["O", "8f", 0.2299, 0.4683, 0.196]], "relaxed_in": "r²SCAN", "starting_structure": "a calculated one from the Alexandria database"}, "values": {"electron_mass_mₑ": 1.6, "electron_masses_by_direction_mₑ": {"at 5° from c": 1.1, "along b": 1.9, "at 5° from the normal to the bc plane": 2.1}, "electron_density_of_states_mass_mₑ": 2.7, "effective_density_of_conduction_states_at_300_K_per_cm3": 1.1e+20, "conduction_bottom_at": "zone-boundary point k = (0, 1, 0)", "distance_to_the_next_conduction_band_eV": 0.04, "hole_mass_mₑ": 2.4, "hole_masses_by_direction_mₑ": {"normal to the ab plane": 1.3, "along a": 3.4, "along b": 5.3}, "hole_density_of_states_mass_mₑ": 3.5, "effective_density_of_valence_states_at_300_K_per_cm3": 1.7e+20, "valence_top_at": "Γ", "distance_to_the_next_valence_band_eV": 0.17}, "ground_state": {"method": "r²SCAN", "program": "dft", "energy_above_hull_meV_per_atom": 0, "magnetic_order": "none"}, "run_times": {"this_property": ["r²SCAN single point with band energies (12 atoms, 60 k-points, bands at 93 k-points): 14 s on 4 vCPUs (AMD EPYC).", "r²SCAN single point with band energies, 4 runs (12 atoms, 60 k-points): from 11 s (bands at 292 k-points) to 14 s (bands at 320 k-points) on 16 vCPUs (AMD EPYC), summing to 49 s.", "BoltzTraP2, band interpolation and Boltzmann transport (12 atoms, 6 bands, 607 irreducible k-points): 13 s on 4 vCPUs (AMD EPYC).", "Together these used 15 vCPU-minutes."]}}